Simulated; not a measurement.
{"formula": "Mg3SeO6", "space_group": "R-3", "property": "phonon spectrum", "method": {"name": "harmonic phonons by finite displacements in r²SCAN", "program": "The DFT code for the forces and phonopy 4.13 for the interpolation, with our own scripts for the force constants and sums", "known_error": "In our tests of r²SCAN on insulators without moments, the highest optical frequency at Γ, without any longitudinal shift, was typically 1.3% from the measured one (91 crystals) and the entropy at 298 K 1.2% (62), with nine in ten within about 6 and 4%, but one soft polar mode was 30% too low."}, "notes": ["The force constants are from frozen waves at 4 distinct wavevectors, on a superlattice that is at least 11 Å across.", "The LO–TO splitting is from Born charges and ε∞ found by perturbation theory with r²SCAN.", "The optical frequencies at Γ are without the shift of the longitudinal modes.", "The sums over the modes are given whether or not the crystal survives to each temperature, and leave out anharmonicity and thermal expansion.", "An instability between the calculated wavevectors could be missed, as could a weak one to a uniform strain.", "The Debye temperature is that of a Debye spectrum with the same mean frequency, and can lie far from the usual one, which rests on the sound waves.", "The dispersion's lines are in the reciprocal axes of the conventional cell, and run from Γ up to the wave that doubles the primitive cell. A point with * is interpolated, which is least sure for the lowest branches, and can make a real mode imaginary. At ζ = 0 the longitudinal modes have their shift for that direction.", "Wavevectors q are in the reciprocal axes of the conventional cell.", "The remaining notes are on the crystal's structure and ground state.", "The gap in r²SCAN is typically 20 to 30% too narrow, by our tests."], "structure": {"cell": {"a": 8.381, "c": 10.038}, "sites": [["Mg", "18f", 0.0419, 0.2658, 0.2085], ["Se", "3a", 0, 0, 0], ["Se", "3b", 0, 0, 0.5], ["O", "18f", 0.0279, 0.1825, 0.8913], ["O", "18f", 0.0297, 0.1934, 0.4023]], "relaxed_in": "r²SCAN", "starting_structure": "a calculated one from the Alexandria database"}, "values": {"has_imaginary_modes": false, "highest_frequency_cm-1": 787, "optical_frequencies_at_gamma_cm-1": [189, 189, 197, 219, 219, 241, 241, 245, 275, 275, 275, 282, 283, 299, 299, 307, 307, 315, 340, 347, 347, 356, 362, 362, 391, 397, 397, 406, 410, 410, 429, 434, 434, 496, 499, 499, 510, 510, 518, 530, 553, 553, 554, 554, 576, 596, 639, 639, 646, 646, 676, 676, 699, 699, 708, 762, 772], "highest_longitudinal_frequency_at_gamma_cm-1": 787, "frequencies_at_zone_boundary_cm-1": {"q = (1/2, 0, 1/2)": [120, 122, 131, 135, 193, 197, 221, 225, 226, 230, 238, 267, 267, 274, 275, 286, 294, 298, 304, 317, 324, 329, 335, 344, 347, 368, 370, 376, 396, 410, 415, 418, 425, 428, 436, 440, 495, 507, 509, 514, 520, 530, 542, 542, 558, 563, 565, 584, 608, 620, 648, 667, 668, 671, 689, 699, 747, 753, 767, 772], "q = (0, 1/2, 1)": [136, 143, 156, 160, 175, 193, 212, 220, 231, 236, 246, 250, 258, 267, 277, 283, 297, 302, 314, 320, 330, 337, 342, 344, 360, 373, 373, 382, 382, 391, 399, 408, 420, 425, 429, 438, 494, 505, 512, 515, 527, 532, 539, 543, 547, 558, 569, 598, 599, 614, 640, 668, 677, 686, 689, 702, 749, 759, 761, 771], "q = (0, 0, 3/2)": [168, 168, 171, 171, 175, 182, 193, 209, 209, 222, 222, 238, 278, 278, 283, 283, 309, 326, 326, 326, 338, 345, 345, 345, 345, 361, 361, 373, 402, 404, 415, 415, 417, 425, 425, 441, 490, 491, 491, 501, 501, 504, 550, 550, 560, 560, 562, 597, 620, 620, 637, 637, 687, 713, 713, 726, 726, 740, 763, 770]}, "dispersion_cm-1": {"(ζ, 0, 0)": {"ζ = 0": [0, 0, 0, 189, 189, 197, 219, 219, 241, 243, 245, 275, 275, 275, 282, 283, 299, 299, 307, 315, 328, 340, 347, 347, 356, 362, 379, 391, 397, 397, 406, 410, 425, 429, 434, 435, 496, 499, 510, 510, 518, 530, 551, 553, 554, 554, 576, 596, 597, 639, 646, 646, 670, 676, 699, 699, 708, 762, 772, 773], "ζ = 3/4*": [135, 137, 153, 165, 193, 200, 204, 212, 218, 234, 237, 244, 256, 263, 284, 293, 298, 304, 309, 324, 332, 335, 344, 346, 352, 357, 374, 384, 395, 404, 407, 418, 419, 425, 430, 434, 492, 497, 508, 512, 523, 526, 538, 544, 550, 562, 574, 578, 610, 622, 640, 650, 677, 692, 698, 709, 745, 748, 767, 771], "ζ = 3/2": [136, 143, 156, 160, 175, 193, 212, 220, 231, 236, 246, 250, 258, 267, 277, 283, 297, 302, 314, 320, 330, 337, 342, 344, 360, 373, 373, 382, 382, 391, 399, 408, 420, 425, 429, 438, 494, 505, 512, 515, 527, 532, 539, 543, 547, 558, 569, 598, 599, 614, 640, 668, 677, 686, 689, 702, 749, 759, 761, 771]}, "(ζ, ζ, 0)": {"ζ = 0": [0, 0, 0, 189, 189, 197, 219, 219, 241, 243, 245, 275, 275, 275, 282, 283, 299, 299, 307, 315, 328, 340, 347, 347, 356, 362, 379, 391, 397, 397, 406, 410, 425, 429, 434, 435, 496, 499, 510, 510, 518, 530, 551, 553, 554, 554, 576, 596, 597, 639, 646, 646, 670, 676, 699, 699, 708, 762, 772, 773], "ζ = 1/3*": [115, 123, 150, 164, 187, 199, 205, 213, 230, 232, 248, 256, 260, 270, 274, 285, 302, 302, 313, 318, 326, 329, 334, 353, 361, 365, 372, 381, 384, 404, 405, 420, 421, 423, 430, 439, 494, 505, 509, 512, 523, 535, 537, 541, 549, 560, 575, 594, 600, 617, 642, 663, 674, 681, 692, 703, 743, 759, 761, 773], "ζ = 1/2": [136, 143, 156, 160, 175, 193, 212, 220, 231, 236, 246, 250, 258, 267, 277, 283, 297, 302, 314, 320, 330, 337, 342, 344, 360, 373, 373, 382, 382, 391, 399, 408, 420, 425, 429, 438, 494, 505, 512, 515, 527, 532, 539, 543, 547, 558, 569, 598, 599, 614, 640, 668, 677, 686, 689, 702, 749, 759, 761, 771]}, "(0, 0, ζ)": {"ζ = 0": [0, 0, 0, 189, 189, 198, 219, 219, 241, 241, 245, 275, 275, 275, 283, 283, 299, 299, 307, 307, 318, 340, 347, 347, 362, 362, 380, 397, 397, 403, 406, 410, 410, 434, 434, 443, 499, 499, 510, 510, 518, 530, 537, 553, 553, 554, 554, 587, 639, 639, 646, 646, 674, 676, 676, 699, 699, 762, 772, 787], "ζ = 3/4*": [109, 109, 160, 166, 190, 190, 218, 219, 219, 242, 242, 251, 251, 251, 284, 295, 298, 298, 317, 317, 327, 327, 336, 354, 354, 360, 382, 382, 394, 402, 411, 417, 417, 430, 430, 437, 497, 497, 511, 511, 520, 539, 542, 542, 545, 565, 565, 568, 617, 617, 648, 648, 679, 684, 684, 724, 724, 751, 771, 779], "ζ = 3/2": [168, 168, 171, 171, 175, 182, 193, 209, 209, 222, 222, 238, 278, 278, 283, 283, 309, 326, 326, 326, 338, 345, 345, 345, 345, 361, 361, 373, 402, 404, 415, 415, 417, 425, 425, 441, 490, 491, 491, 501, 501, 504, 550, 550, 560, 560, 562, 597, 620, 620, 637, 637, 687, 713, 713, 726, 726, 740, 763, 770]}}, "density_of_states": {"bin_width_cm-1": 40, "percent_of_modes": [0, 0, 1, 4, 4, 7, 7, 9, 9, 7, 11, 0, 7, 8, 5, 4, 5, 5, 3, 4]}, "mean_frequency_cm-1": 425, "mean_frequency_by_element_cm-1": {"Mg": 329, "Se": 344, "O": 487}, "debye_temperature_of_the_mean_frequency_K": 816, "widest_gap_cm-1": 46, "branch_groups": [{"branches": 36, "range_cm-1": [0, 443], "kinetic_energy_percent": {"Mg": 46, "O": 43, "Se": 11}}, {"branches": 24, "range_cm-1": [489, 787], "kinetic_energy_percent": {"O": 85}}], "zero_point_energy_meV_per_atom": 79.1, "vibrational_free_energy_meV_per_atom": {"50 K": 79, "100 K": 79, "200 K": 74, "298 K": 62, "600 K": -5, "1000 K": -149}, "vibrational_entropy_J_per_K_mol_atoms": {"50 K": 0.3, "100 K": 2.0, "200 K": 7.8, "298 K": 13.9, "600 K": 28.2, "1000 K": 40.2}, "isochoric_heat_capacity_J_per_K_mol_atoms": {"50 K": 0.9, "100 K": 4.7, "200 K": 12.8, "298 K": 17.6, "600 K": 22.6, "1000 K": 24.1}, "isochoric_specific_heat_at_298_K_J_per_g_K": 0.708, "mean_on_site_force_constant_N_per_m": {"Mg": 172, "Se": 726, "O": 254}, "rms_displacement_along_one_axis_at_298_K_Å": {"Mg": 0.069, "Se": 0.051, "O": 0.07}, "rms_displacement_along_one_axis_at_0_K_Å": {"Mg": 0.049, "Se": 0.03, "O": 0.052}, "rms_displacement_by_axis_at_298_K_Å": {"Mg": {"c": 0.071, "perpendicular to c": 0.069}, "Se": {"c": 0.052, "perpendicular to c": 0.05}, "O": {"c": 0.07, "perpendicular to c": 0.069}}}, "ground_state": {"method": "r²SCAN", "program": "dft", "energy_above_hull_meV_per_atom": 14, "magnetic_order": "none"}, "notes_on_the_results": {"notes": ["The zone's boundary is listed only where a wave doubles the cell. The softest mode there has 40% of its kinetic energy on O, 33% on Se and 27% on Mg."]}, "run_times": {"this_property": ["r²SCAN single point, 23 runs (20 atoms, 72 k-points): 24 to 39 s each on 4 vCPUs (AMD EPYC), summing to 11 min.", "r²SCAN single point, 73 runs (40 atoms, 36 k-points): 12 to 23 s each on 16 vCPUs, summing to 19 min.", "r²SCAN DFPT permittivity and Born charges with their ground state (20 atoms, 54 k-points, further k-points of its own for the field's response): 11 s on 16 vCPUs (AMD EPYC).", "phonopy, phonon spectrum and thermal properties from given force constants (20 atoms): 5 s on 4 vCPUs (AMD EPYC).", "phonopy, phonon density of states from given force constants (20 atoms): 3 s on 4 vCPUs (AMD EPYC).", "phonopy, phonon dispersion from given force constants (20 atoms): 2 s on 4 vCPUs (AMD EPYC).", "Together these used 5.9 vCPU-hours."]}}